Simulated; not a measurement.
{"formula": "BeGeAsP", "space_group": "I2_12_12_1", "property": "Seebeck coefficient against doping and temperature", "of": {"carriers": "electrons"}, "method": {"name": "Boltzmann equation at a constant relaxation time, on r²SCAN's bands with spin–orbit coupling", "program": "The DFT code and BoltzTraP2 26.3.1", "known_error": "In our tests on 18 doped crystals with gaps under 1 eV in r²SCAN, it missed 76 measured coefficients by 24 μV/K in the median, and nine in ten by under 100."}, "notes": ["BoltzTraP2 interpolated the bands from 462 k-points that symmetry leaves distinct, and misses further points near the edges by about 1 meV.", "Each mass is that of one parabolic band with as many electrons and the same conductivity or Seebeck coefficient. Those are of the electrons alone, and count the undoped crystal's own among them.", "The values without an axis are for grains of all orientations side by side.", "While one sign of carrier conducts, the coefficient depends on how the relaxation time changes with energy, and not on its length. The second set of values has scattering in proportion to the density of states, which in doped crystals missed measurements by more, nearly always falling short, and sometimes had the wrong sign.", "Doping only moves the Fermi level in the static crystal's bands, which is crude at 10²¹ per cm³. Phonon drag and polarons are left out, and whether the crystal can be so doped or so heated isn't calculated."], "caution": "Some of these results are doubtful; see the notes after them.", "values": {"net_doping_per_cm3": [1e+18, 1e+19, 1e+20, 1e+21], "seebeck_coefficient_microvolt_per_K": {"300 K": [-424, -236, -94, -36], "600 K": [-539, -344, -171, -74], "900 K": [-541, -416, -234, -110]}, "seebeck_coefficient_with_scattering_by_density_of_states_microvolt_per_K": {"300 K": [-346, -167, -49, -11], "600 K": [-457, -264, -101, -23], "900 K": [-465, -326, -148, -39]}, "seebeck_coefficient_by_axis_microvolt_per_K": {"a": {"300 K": [-430, -241, -93, -34], "600 K": [-538, -343, -168, -71], "900 K": [-547, -412, -228, -107]}, "b": {"300 K": [-417, -228, -89, -36], "600 K": [-531, -337, -167, -74], "900 K": [-543, -412, -231, -110]}, "c": {"300 K": [-426, -244, -104, -40], "600 K": [-555, -360, -185, -78], "900 K": [-526, -433, -249, -114]}}, "conductivity_over_relaxation_time_1e18_per_ohm_m_s": {"300 K": [0.069, 0.67, 6.0, 50], "600 K": [0.061, 0.61, 5.7, 49], "900 K": [0.062, 0.57, 5.5, 48]}, "conductivity_over_relaxation_time_by_axis_1e18_per_ohm_m_s": {"a": {"300 K": [0.082, 0.81, 7.5, 56], "600 K": [0.075, 0.75, 7.1, 56], "900 K": [0.075, 0.69, 6.6, 55]}, "b": {"300 K": [0.087, 0.84, 6.9, 56], "600 K": [0.073, 0.72, 6.6, 55], "900 K": [0.072, 0.65, 6.2, 55]}, "c": {"300 K": [0.036, 0.35, 3.6, 37], "600 K": [0.035, 0.35, 3.5, 36], "900 K": [0.04, 0.35, 3.6, 36]}}, "undoped_seebeck_coefficient_microvolt_per_K": {"600 K": 66, "900 K": 68}, "undoped_seebeck_coefficient_with_scattering_by_density_of_states_microvolt_per_K": {"600 K": 46, "900 K": 11}, "undoped_seebeck_coefficient_by_axis_microvolt_per_K": {"a": {"600 K": -23, "900 K": 6}, "b": {"600 K": 6, "900 K": 30}, "c": {"600 K": 290, "900 K": 209}}, "undoped_conductivity_over_relaxation_time_1e18_per_ohm_m_s": {"600 K": 0.00063, "900 K": 0.026}, "undoped_conductivity_over_relaxation_time_by_axis_1e18_per_ohm_m_s": {"a": {"600 K": 0.00071, "900 K": 0.029}, "b": {"600 K": 0.0007, "900 K": 0.028}, "c": {"600 K": 0.00047, "900 K": 0.02}}, "undoped_carriers_of_each_sign_per_cm3": {"600 K": 4900000000000000.0, "900 K": 2.1e+17}, "fermi_level_above_the_conduction_band_bottom_eV": {"300 K": [-0.06, 0.01, 0.12, 0.4], "600 K": [-0.18, -0.06, 0.09, 0.39], "900 K": [-0.33, -0.15, 0.05, 0.37]}, "conductivity_mass_in_electron_masses": {"300 K": [0.41, 0.42, 0.47, 0.57], "600 K": [0.46, 0.46, 0.49, 0.57], "900 K": [0.5, 0.5, 0.51, 0.58]}, "seebeck_mass_in_electron_masses": {"300 K": [0.58, 0.61, 0.72, 1.2], "600 K": [0.71, 0.72, 0.8, 1.3], "900 K": [0.85, 0.85, 0.92, 1.3]}, "highest_power_factor_over_relaxation_time_1e10_W_per_m_K2_s": {"300 K": 6.5, "600 K": 27, "900 K": 59}, "doping_at_that_power_factor_per_cm3": {"300 K": 8e+20, "600 K": 1e+21, "900 K": 1e+21}, "seebeck_coefficient_at_that_power_factor_microvolt_per_K": {"300 K": -40, "600 K": -74, "900 K": -110}, "with_a_coefficient_of_at_least_100_microvolt_per_K": {"highest_power_factor_over_relaxation_time_1e10_W_per_m_K2_s": {"300 K": 5.3, "600 K": 22}, "doping_at_that_power_factor_per_cm3": {"300 K": 7e+19, "600 K": 4e+20}, "seebeck_coefficient_at_that_power_factor_microvolt_per_K": {"300 K": -108, "600 K": -101}}, "gap_of_these_bands_eV": 0.91}, "structure": {"cell": {"a": 5.284, "b": 5.297, "c": 10.628}, "sites": [["Be", "4c", 0, 0.25, 0.1184], ["Ge", "4c", 0, 0.25, 0.6221], ["As", "4a", 0.2182, 0, 0.25], ["P", "4b", 0.25, 0.4777, 0]], "relaxed_in": "r²SCAN", "starting_structure": "a calculated one from the Open Quantum Materials Database"}, "ground_state": {"method": "r²SCAN", "program": "dft", "energy_above_hull_meV_per_atom": 8, "magnetic_order": "none"}, "notes_on_the_results": {"notes": ["The undoped crystal's own electrons and holes change the coefficient by 10 μV/K or more up to 10¹⁸ per cm³ at 900 K, and the second set's often at heavier doping and lower temperature too. Those values hang on the gap, and on giving electrons and holes the same relaxation time. r²SCAN usually makes a gap too narrow. HSE06 gives these bands a gap of 1.32 eV.", "The bands have a gap of 0.91 eV, against a gap of 0.97 eV without spin–orbit coupling.", "Within 0.3 eV of their bottom, the conduction bands have minima at a point near k = (0, 0, 0.9) (2 valleys), at the zone-boundary point k = (0, 0, 1) (one valley, 0.06 eV higher) and at the zone-boundary point k = (0, 0, 1) (one valley, 0.27 eV higher). Here k is in the reciprocal axes of the conventional cell. Valleys with a barrier of under 15 meV between them count as one.", "The undoped values hang on the gap, and the coefficient above all on the assumption that electrons and holes have the same relaxation time. At 600 K they hold only for a perfect crystal, since a real one's defects can outnumber so few carriers. At 300 K the gap is too wide for the sums to give them.", "The highest power factor is sought among the dopings of 10¹⁷ to 10²¹ per cm³ that give the coefficient the carriers' own sign, and leave the Fermi level within 0.5 eV of the gap. At 600 and 900 K it is still rising at one of those limits. At 300 and 600 K its coefficient is under 100 μV/K in size, so the carriers' own conduction of heat would leave a poor thermoelectric.", "The remaining notes are on the crystal's structure and ground state.", "At its size, the gap in r²SCAN is typically 20 to 40% too narrow, by our tests, and can be under half the real one."]}, "run_times": {"this_property": ["r²SCAN+SOC single point with band energies, 4 runs (8 atoms, 128 k-points): from 14 s (bands at 32 k-points) to 49 s (bands at 173 k-points) on 16 vCPUs, summing to 2.1 min.", "BoltzTraP2, band interpolation and Boltzmann transport (8 atoms, 14 bands, 462 irreducible k-points): 19 s on 4 vCPUs (Intel Xeon).", "BoltzTraP2, band interpolation and search for valleys (8 atoms, 14 bands, 462 irreducible k-points): 23 s on 4 vCPUs (Intel Xeon).", "Together these used 36 vCPU-minutes."]}}